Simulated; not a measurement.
{"formula": "LiCo6P4", "space_group": "P-6m2", "property": "phonon-limited electrical resistivity", "method": {"name": "An attempt at harmonic phonons and their coupling to the electrons by linear response in r²SCAN, without spin–orbit coupling, and then at the Boltzmann equation, whose result our own script scales to the converged plasma energy", "program": "dft", "known_error": "In our tests it gave 0.35 to 1.6 times the measured resistivities of 37 compounds, and typically 0.85 times."}, "notes": ["Spin fluctuations are left out, and if they are strong here they would add to the resistivity.", "The remaining notes are on the crystal's structure and ground state.", "r²SCAN can give a metal moments that are too large, or that the real one lacks, and can choose the wrong order."], "caution": "Some of these results are doubtful; see the notes after them.", "structure": {"cell": {"a": 6.481, "c": 3.316}, "sites": [["Li", "1a", 0, 0, 0], ["Co", "3j", 0.5359, 0.4641, 0], ["Co", "3k", 0.2006, 0.7994, 0.5], ["P", "1c", "1/3", "2/3", 0], ["P", "3k", 0.8183, 0.1817, 0.5]], "relaxed_in": "r²SCAN", "starting_structure": "a calculated one from the Materials Project"}, "values": {"resistivity_300K_microohm_cm": null}, "ground_state": {"method": "r²SCAN", "program": "dft", "energy_above_hull_meV_per_atom": 0, "magnetic_order": "antiferromagnetic"}, "notes_on_the_results": {"notes": ["No value is given. The ground state has moments, which a run in PBEsol didn't keep, and this calculation is of the crystal without them.", "The run's numbers follow all the same. They may be far off.", "The DFT code relaxed the crystal again in r²SCAN, where its volume is 0.4% smaller. Linear response gave its harmonic phonons and their coupling to the electrons, on a mesh that stands for a supercell 13 Å wide. The electrons' smearing of 0.4 eV, with which the phonons were calculated, can hide a weak charge-density wave. For the sums over the Fermi surface, the phonons and their coupling were interpolated onto a much denser mesh.", "By the Boltzmann equation, phonons give a perfect crystal 60.0 μΩ cm at 300 K, as the inverse of its mean conductivity. It is 58.4 in the plane of a and b, and 63.5 along c.", "Carriers, in r²SCAN: a plasma energy of 2.54 eV, 0.65 states per eV per atom at the Fermi level, and a root mean square speed of 0.20 × 10⁶ m/s. The plasma energy is a root mean square over directions. It is 2.54 in the plane of a and b, and 2.53 along c. The density of states is averaged over much less than 0.1 eV, and a mean over that range differs from it.", "Scattering: λ = 0.36, and λ_tr = 0.38 with each collision counted by how much it turns the current. Half of λ_tr comes from phonons under 27.1 meV. The lifetime, by Drude's formula, is 12.7 fs.", "In μΩ cm, the resistivity is 1207 λ_tr over the square of the plasma energy in eV, times 0.90 for how fully 300 K excites the phonons, and times 0.94 for the rest: the current favours the states that scatter least, and the bands change within kT of the Fermi level. With only the temperature and the phonons' excitation changed, as in Ziman's formula, it rises by 0.403% per K at 300 K, and falls to 5.51 μΩ cm at 77 K, where that formula errs high. Half of the resistivity at 77 K comes from phonons under 21.1 meV.", "The mean free path, weighted by the current, is 3.52 nm. A square wire 8 nm wide along a, the best of three directions at right angles, would have 80.8 μΩ cm, if its walls scatter every electron diffusely. Wires in other directions may differ: in our two tests on cubic metals, they gave up to 7% more in NiAl, and about twice as much in ReO₃.", "By Drude's formula, the resistivity is scaled from the plasma energy on the Fermi surface's mesh to the converged one. The mean free path isn't scaled, and its change with the mesh isn't given. With an eighth of the points on the mesh for the Fermi surface, the resistivity comes out within 1%, and the wire's differs by under 1%. The density of states on the mesh for the Fermi surface is 3% above the converged one, so λ is probably about as much too high. The figure that is given for the states at the Fermi level is the converged one, and not the mesh's. The phonons' own mesh wasn't refined."]}, "run_times": {"this_property": ["r²SCAN single point, 2 runs (11 atoms): 16 s (112 k-points) and 28 s (960 k-points) on 4 vCPUs (Intel Xeon).", "r²SCAN relaxation (11 atoms, 396 k-points, 7 steps): 44 s on 4 vCPUs (Intel Xeon).", "r²SCAN DFPT electron–phonon coupling with its ground state, Boltzmann resistivity and Eliashberg equations (11 atoms, 432 k-points, 16-point q-mesh, 5,488-point fine k- and q-mesh): 25 min on 60 vCPUs (Intel Xeon).", "Together these used 25 vCPU-hours."]}}